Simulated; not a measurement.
{"formula": "Ca3Ag2Ga9", "space_group": "Immm", "property": "optical response and colour of a metal", "method": {"name": "r²SCAN", "program": "dft", "known_error": "In our tests on 21 metals, its reflectance near 633 nm missed the measured one by 4 percentage points in the median, but by 19 to 28 in copper, TiN and AuAl₂, and in an earlier test by 38 in VN."}, "notes": ["The spectrum is that of independent particles, without local fields or spin–orbit coupling. The free electrons' damping isn't calculated, but taken as 0.1 eV. The transitions between bands are smeared by 0.1 eV, and their lifetimes, which would smooth peaks and dips, are left out.", "A reflectance is a flat surface's at normal incidence, and the colour is that of its mirror reflection in daylight. They and ε are means over polarisations. The film is free-standing and has that mean ε, and the sunlight is AM1.5G. The sphere is far smaller than the wavelength, and a value for a range is a mean over photon energy.", "The lowest plasmon is taken as the first energy at which ε₁ rises through zero with an ε₂ under 2, or under 5 if that zero is sharp. The strongest peak of energy loss can lie far higher. Over 8 eV ε₁ often grazes zero, so the plasmon can be many eV wide, and another zero could have counted. Its energy hasn't been tested against measurement."], "values": {"unscreened_plasma_energy_of_free_electrons_eV": 3.6, "least_unscreened_plasma_energy_over_polarisations_eV": 2.78, "polarisation_of_plasmon_and_onset": "along a", "lowest_plasmon_eV": 13.4, "interband_onset_eV": null, "reflectance_percent": {"450 nm": 62, "550 nm": 64, "633 nm": 64, "650 nm": 63}, "permittivity_at_633_nm": {"ε1": -4.4, "ε2": 36}, "interband_ε2": {"0.5 eV": 59, "0.75 eV": 49, "1 eV": 33, "1.25 eV": 28, "1.5 eV": 32, "2 eV": 34, "3 eV": 18, "5 eV": 5.1}, "plasmonic_quality_−ε1/ε2_at_633_nm": 0.12, "colour_CIELAB": {"L*": 84, "a*": 0, "b*": 1, "C*": 1}, "sunlight_absorbed_by_an_opaque_piece_percent": 38, "daylight_through_a_10_nm_film_percent": 14, "width_of_hyperbolic_range_eV": 0.0, "absorption_of_a_small_sphere_in_water_um2_per_um3": {"400 to 700 nm": 11, "700 to 1350 nm": 4.1}, "mean_interband_ε2_from_800_to_2500_nm": 38}, "structure": {"cell": {"a": 4.345, "b": 9.617, "c": 12.891}, "sites": [["Ca", "2a", 0, 0, 0], ["Ca", "4i", 0, 0, 0.2999], ["Ag", "4h", 0, 0.1853, 0.5], ["Ga", "2d", 0.5, 0, 0.5], ["Ga", "8l", 0, 0.2789, 0.1452], ["Ga", "8l", 0, 0.3678, 0.3413]], "relaxed_in": "r²SCAN", "starting_structure": "a calculated one from the Alexandria database"}, "ground_state": {"method": "r²SCAN", "program": "dft", "energy_above_hull_meV_per_atom": 1, "magnetic_order": "none"}, "notes_on_the_results": {"notes": ["The free electrons' plasma energy is 3.60 eV (4.5 along a, 2.8 along b and 3.3 along c). The plasmon is given for light polarised along a, where the crystal conducts best. That polarisation's ε₁ first rises through zero at 1.26 eV, but with an ε₂ of 22 that is too damped to count as a plasmon. The lowest zero that is sharp, or has little loss, is the plasmon at 13.40 eV.", "Up to 8 eV, the mean ε₂ of the transitions between bands has a local peak of 40 at 1.8 eV. For light polarised along a, the ε₂ of the transitions between bands is already over 1 at 0.3 eV, the lowest energy that is looked at, so no onset is given. A clear window, in which it stays under 1 just above the plasmon, is looked for only where the plasmon lies under 5 eV.", "At 633 nm, by axis, ε is 6.4 + 24i along a, −11 + 42i along b and −9.0 + 43i along c. Depending on the polarisation, it reflects 53% along a, 69% along b and 69% along c, a contrast of 16 points.", "The absorption of a small sphere of it in water has no strong, clear peak between 0.5 and 5 eV, but rises to 100 μm² per μm³ by 5 eV. The sphere's plasmon needs ε₁ near −3.5 and a small ε₂.", "From 0.38 eV to 1.26 eV, ε₁ is negative for one polarisation and positive for another, and that is the widest of several such stretches. But to count as hyperbolic it has to be larger in size than ε₂ in both, and no such range is 0.05 eV wide. Within that stretch it comes nearest at 1.09 eV, where ε is −9.1 + 24i along a, 13 + 35i along b and 1.9 + 31i along c."]}, "run_times": {"this_property": ["r²SCAN single point with independent-particle optics (14 atoms, 288 k-points, 144-point k-mesh for the optics, 187 bands, k·p interpolation between the k-points): 57 s on 16 vCPUs (AMD EPYC)."]}}